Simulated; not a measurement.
{"subject": "SnO₂ with Ge on 3.12% of the Sn sites (8.6×10²⁰ cm⁻³)", "series": ["Dopants on 3.12% of the Sn sites of SnO₂ (8.6×10²⁰ cm⁻³)", "Ge on Sn in SnO₂"], "host": {"name": "SnO₂", "space_group": "P4_2/mnm", "conventional_vectors_ang": {"a": [4.759, 0.0, 0.0], "b": [0.0, 4.759, 0.0], "c": [0.0, 0.0, 3.201]}, "about": "Its lattice was relaxed beforehand in our DFT code, with r²SCAN.", "conduction_edge_at": "Γ", "valence_edge_at": "Γ"}, "cell": {"about": "One neutral dopant in a periodic cell with the undoped lattice, so the dopants form an ordered array, all of them substitutional, with no pairs, clusters or compensating defects. It doesn't show whether so much can be dissolved, or how much of it would be active in a real sample. In particular, one neutral dopant can't form a negative DX centre by taking another's electron.", "formula": "Sn31O64Ge", "nearest_dopants_apart_ang": 11.5, "vectors_ang": [[9.519, 0.0, 6.402], [0.0, 9.519, 6.402], [-9.519, 0.0, 6.402]]}, "structure": {"method": "r²SCAN in VASP 6.6.1 (our patched build), on a k-mesh of 3×3×3, through Γ, with our own optimiser. PBEsol first relaxed 6 starts with no symmetry in a cell of 72 atoms: the dopant on its site, with its neighbours moved out or in, with a bond broken in either of two ways, and shaken. r²SCAN then relaxed the lowest few there, each with the symmetry that it nearly had, and the best once more with no symmetry and a bond stretched. The lowest, and up to three others that might be lower at this concentration, were then relaxed in this cell. A form with less symmetry is taken only if it's lower by about 0.03 eV. In r²SCAN, a dopant whose valence differs from the replaced atom's began with a moment, and unless one is given lost it, or was lower without it. A hybrid's own relaxation, which wasn't run, might trap a carrier that this leaves free.", "site": "Sn site, beside 6 O", "point_group": "mmm", "keeps_the_site's_symmetry": true, "dopant's_move_ang": 0.0, "bonds_ang": ["O 1.936", "O 1.936", "O 1.936", "O 1.936", "O 1.954", "O 1.954"], "the_replaced_atom's_bonds_ang": ["O 2.058", "O 2.058", "O 2.067", "O 2.067", "O 2.067", "O 2.067"], "atoms_near_the_dopant_ang": ["Ge 0.000 0.000 0.000", "O 0.887 -0.887 -1.475", "O 0.887 -0.887 1.475", "O -0.887 0.887 -1.475", "O -0.887 0.887 1.475", "O 1.382 1.382 0.000", "O -1.382 -1.382 0.000", "Sn 0.000 0.000 3.147", "Sn 0.000 0.000 -3.147", "O 1.470 -3.330 0.000", "O 3.330 -1.470 0.000", "O -3.330 1.470 0.000", "O -1.470 3.330 0.000", "Sn 2.350 2.350 1.586", "Sn -2.350 -2.350 1.586", "Sn 2.350 2.350 -1.586", "Sn -2.350 -2.350 -1.586", "Sn 2.363 -2.363 -1.583", "Sn 2.363 -2.363 1.583", "Sn -2.363 2.363 -1.583", "Sn -2.363 2.363 1.583", "O 1.447 1.447 -3.195", "O -1.447 -1.447 -3.195", "O 1.447 1.447 3.195", "O -1.447 -1.447 3.195"]}, "lattice_strain": {"method": "r²SCAN in VASP 6.6.1 (our patched build): the doped cell's stress, less the undoped cell's and corrected for the plane waves' cutoff and the forces left on its atoms, over the host's stiffness. This is the strain that would free the cell, to first order, averaged over the dopant's orientations. It includes the free carriers' own effect. The bands below are at the undoped lattice, and the gap's further change is the undoped host's under this strain, in r²SCAN.", "known_error": "Against measured lattices, for 17 dopants in Si, Ge, diamond, GaAs, GaSb and two oxides, the median error in the strain over the dopants' density was 0.25 Å³, or 9%, with every sign right, which passed our check. In those oxides, Nb's in SrTiO₃ was 1% too large, and Sn's in In₂O₃ 37% too small. It has no layered host.", "mean_linear_strain_percent": -0.247, "by_axis_percent": {"across c": -0.219, "along c": -0.304}, "linear_strain_over_the_dopants'_density_ang3": -2.87, "gap's_further_change_eV": 0.088}, "bands": {"method": "Each method is a self-consistent run in VASP 6.6.1 (our patched build) on the structure above, with a Gaussian smearing of 0.08 eV and no spin–orbit coupling. Our own script unfolds its orbitals by projecting them on the host's Bloch states. A doped cell's band edge is where most of the weight of the host's edge state has gone, so the dopant's own states may lie in the gap beyond it. Where the dopant splits degenerate states, an edge or valley is the mean of those that fold onto one k-point of the cell. Changes are from the same cell with no dopant, and an edge's own shift is against the mean potential at the cores of the host's atoms beyond the dopant's neighbours. A share on an atom is that of the weight within all the atoms' spheres. Carriers count as free where over half of their orbital (or 35%, if that gives a whole number of them) lies on the host's few states nearest the edge, or nearly all on its nearest dozen, and the edge itself holds some. Two filled orbitals that share one such state evenly count as one. The plane waves reach 430 eV, with the PAW files Ge_d_GW, O_GW and Sn_d. The array folds host states near the conduction edge onto each other, and the dopant's self-consistent potential mixes them. The scattering potential is the root-mean-square matrix element between those that first become nearly level, about 1.28 eV from the edge and 0.66 Å⁻¹ apart, times the cell's volume. Where a second band is nearly level at the same wavevector, the mean includes the element with it too, which may be zero by symmetry. In the Born approximation the rate of scattering between them goes as its square. It isn't a mobility, and says nothing of scattering between other states. It's left out where the dopant mixes them strongly with further levels.", "known_error": "For 11 isovalent dopants in tetrahedral hosts and In₂O₃, HSE06's change of gap, with the lattice free, always had the measured sign, and a median error of 0.02 eV, or 18% (15 to 34% in the meta-GGAs). It missed our check on the differences between one host's dopants. In our tests on F in ZnO and Al in Si, a cutoff of 620 eV with finer grids moved the meta-GGAs' change of gap, Fermi level and mass by at most 1%. For Al in 54 atoms of Si, a finer k-mesh moved HSE06's by 3%, 1% and under 1%. The array's shape matters. For 147 dopants in two shapes of cell, scaled to one concentration, r²SCAN's change of gap differed by a median of 0.012 eV (28% of it), and for one in ten by over 0.04 eV, or more than its own size.", "HSE06, a screened hybrid": {"k_mesh": "2×2×2, shifted off Γ", "spin": "It was run without spin.", "outcome": "It gives no free carriers.", "undoped_gap_eV": 2.827, "gap_change_eV": -0.102, "conduction_edge": {"shift_eV": -0.059, "weight_kept_percent": 99, "on_the_dopant_percent": 2.2}, "valence_edge": {"shift_eV": 0.043, "weight_kept_percent": 97, "on_the_dopant_percent": 0.0}, "gap_between_the_cell's_filled_and_empty_bands_at_the_k_points_run_eV": 2.725, "conduction_band_at_the_level_that_one_electron_for_each_dopant_would_reach": {"slope_over_the_undoped_band's": 1.0, "with_only_the_seven_nearest_put_down_to_the_array": 1.0, "with_the_array's_own_slowing": 1.0, "weight_kept_percent": 99, "on_the_dopant_percent": 1.9, "mostly_in_its_shell": "s", "on_the_replaced_atom_when_undoped_percent": 1.8}, "scattering_potential_for_electrons_eV_ang3": 15.0}, "r²SCAN, a meta-GGA": {"k_mesh": "3×3×3, through Γ", "spin": "It was run without spin.", "outcome": "It gives no free carriers.", "undoped_gap_eV": 1.787, "gap_change_eV": -0.104, "conduction_edge": {"shift_eV": -0.061, "weight_kept_percent": 99, "on_the_dopant_percent": 2.3}, "valence_edge": {"shift_eV": 0.043, "weight_kept_percent": 97, "on_the_dopant_percent": 0.0}, "gap_between_the_cell's_filled_and_empty_bands_at_the_k_points_run_eV": 1.683, "conduction_band_at_the_level_that_one_electron_for_each_dopant_would_reach": {"slope_over_the_undoped_band's": 1.0, "with_only_the_seven_nearest_put_down_to_the_array": 1.0, "with_the_array's_own_slowing": 1.0, "weight_kept_percent": 99, "on_the_dopant_percent": 2.0, "mostly_in_its_shell": "s", "on_the_replaced_atom_when_undoped_percent": 1.7}, "scattering_potential_for_electrons_eV_ang3": 20.0}, "TASK, a meta-GGA made for band gaps": {"k_mesh": "3×3×3, through Γ", "spin": "It was run without spin.", "outcome": "It gives no free carriers.", "undoped_gap_eV": 2.652, "gap_change_eV": -0.109, "conduction_edge": {"shift_eV": -0.059, "weight_kept_percent": 99, "on_the_dopant_percent": 2.4}, "valence_edge": {"shift_eV": 0.049, "weight_kept_percent": 97, "on_the_dopant_percent": 0.0}, "gap_between_the_cell's_filled_and_empty_bands_at_the_k_points_run_eV": 2.544, "conduction_band_at_the_level_that_one_electron_for_each_dopant_would_reach": {"slope_over_the_undoped_band's": 1.0, "with_only_the_seven_nearest_put_down_to_the_array": 1.0, "with_the_array's_own_slowing": 1.0, "weight_kept_percent": 99, "on_the_dopant_percent": 2.1, "mostly_in_its_shell": "s", "on_the_replaced_atom_when_undoped_percent": 1.7}, "scattering_potential_for_electrons_eV_ang3": 16.0}, "LAK, a meta-GGA made for gaps and bonding": {"k_mesh": "3×3×3, through Γ", "spin": "It was run without spin.", "outcome": "It gives no free carriers.", "undoped_gap_eV": 2.192, "gap_change_eV": -0.11, "conduction_edge": {"shift_eV": -0.066, "weight_kept_percent": 99, "on_the_dopant_percent": 2.3}, "valence_edge": {"shift_eV": 0.045, "weight_kept_percent": 97, "on_the_dopant_percent": 0.0}, "gap_between_the_cell's_filled_and_empty_bands_at_the_k_points_run_eV": 2.082, "conduction_band_at_the_level_that_one_electron_for_each_dopant_would_reach": {"slope_over_the_undoped_band's": 1.0, "with_only_the_seven_nearest_put_down_to_the_array": 1.0, "with_the_array's_own_slowing": 1.0, "weight_kept_percent": 99, "on_the_dopant_percent": 2.1, "mostly_in_its_shell": "s", "on_the_replaced_atom_when_undoped_percent": 1.8}, "scattering_potential_for_electrons_eV_ang3": 22.0}, "agreement": "The methods agree on the number of free carriers. At the undoped lattice the gap narrows in HSE06, r²SCAN, TASK and LAK."}, "run_times": ["PBEsol relaxation of a doped cell in VASP, 6 runs (72 atoms): 333 to 668 s each on 8 vCPUs (AMD EPYC, Intel Xeon).", "r²SCAN relaxation of a doped cell in VASP, 5 runs (72 to 96 atoms): 995 to 2,433 s each on 32 vCPUs (AMD EPYC, Intel Xeon).", "r²SCAN bands of the doped cell in VASP (96 atoms): 811 s on 32 vCPUs (Intel Xeon).", "r²SCAN bands of the undoped cell in VASP (96 atoms): 685 s on 32 vCPUs (AMD EPYC).", "TASK bands of the doped cell in VASP (96 atoms): 1,018 s on 32 vCPUs (AMD EPYC).", "TASK bands of the undoped cell in VASP (96 atoms): 937 s on 32 vCPUs (AMD EPYC).", "LAK bands of the doped cell in VASP (96 atoms): 1,500 s on 32 vCPUs (AMD EPYC).", "LAK bands of the undoped cell in VASP (96 atoms): 694 s on 32 vCPUs (AMD EPYC).", "HSE06 bands of the doped cell in VASP (96 atoms): 16,336 s on 32 vCPUs (AMD EPYC).", "HSE06 bands of the undoped cell in VASP (96 atoms): 11,004 s on 32 vCPUs (AMD EPYC).", "r²SCAN stress of the doped cell in VASP (96 atoms): 867 s on 32 vCPUs (AMD EPYC).", "r²SCAN stress of the undoped cell in VASP (96 atoms): 1,261 s on 32 vCPUs (AMD EPYC)."]}